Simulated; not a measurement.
{"step": "SiClN(C(CH3)(NCH3))(CH3)* → SiN(C(CH3)(NCH3))(CH3)* + Cl*", "face": "NiSi(010)", "about": "Part of a network of reactions for the thermal atomic layer deposition of NiSi on itself. The slab was cut from the crystal at rev-vdW-DF2's lattice (a = 5.156, b = 3.364, c = 5.600 Å), and is 6.7 Å thick, with its lowest 40% of atoms held and Ni and Si outermost. In rev-vdW-DF2 its surface energy is 16% above that of the lowest face that was tried, (111), at chemical potentials midway between those of the film's equilibria with its two neighbouring solids. In rev-vdW-DF2's tests of this slab with Cl, CO and an adatom, a finer k-mesh than the energies' moved an energy of adsorption by up to 0.01 eV (0.9%), a wider cell (where the site was the same) by 0.05 eV (3.9%), and more held layers by 0.03 eV (2.3%), where the percentages are of those energies' mean size. Large adsorbates in the wide cell also shift the top atoms sideways, by up to 0.5 Å, which those tests don't cover. ", "method": "Plane-wave PAW DFT in our DFT code. rev-vdW-DF2 made the structures and vibrations, from starts that learned potentials proposed, and r²SCAN+rVV10, optB88-vdW and RPBE are single points on those structures. optB88-vdW is close kin to rev-vdW-DF2, so their agreement shows little, and RPBE has no dispersion, so it binds large fragments too weakly. A star marks what is adsorbed. Each fragment is alone in its cell on a clean face, where a film that grows is crowded and rough. Energies are electronic, with no zero-point energy unless they say so. The slab is Ni40Si40, with its lowest 32 atoms held, in a cell of 1.16 nm² by 25 Å, with a dipole correction. Its k-mesh is 2×2 shifted for structures and 3×3 shifted for energies, which are extrapolated from a Gaussian smearing of 0.2 eV. Each energy had a search for lower electronic states. rev-vdW-DF2's also tested for a magnet, and the other methods have spin only where it found one. Wavenumbers are with the slab held still, so by the reduced mass the stretch of a bond to one of its atoms is too low, by up to about half where that atom is much the lighter. Reactants and products are each at their lowest found, and apart, from runs that aren't among those timed here. Atoms count as bonded within 1.22 times the sum of their covalent radii plus 0.1 Å, and hollows of different stacking aren't told apart.", "search": "The learned potential PET-MAD began 18 scans and 40 guesses with the bonds half made, and refined the lowest, which it also tried at 24 other places. Another learned potential climbed from 32 copies of the lowest tops. DFT tried 4 of the lowest paths, and a lower one may exist. Moves between sites and conformers are taken to be faster than the step. One calculator jumped between all these structures, which is the likely cause of any warning on its trajectory's energy.", "known_errors": ["Against 15 barriers of small molecules on Ru, Rh, Ir and NiAl, derived from measurements (three are those of functionals that match molecular beams, one of them RPBE), the mean absolute error was 0.41 eV (46% of the mean size) in rev-vdW-DF2, 0.50 (55%) in r²SCAN+rVV10, 0.35 (39%) in optB88-vdW and 0.16 (18%) in RPBE. On average rev-vdW-DF2 put the 7 from the gas 0.56 eV (77%) too low, the 5 splittings on the surface 0.29 eV (31%) too low and the 3 recombinations 0.28 eV (22%) too high. In rev-vdW-DF2, 29 differences between them of over 0.2 eV (0.87 on average) were 58% off, and 86% had the right sign. So rev-vdW-DF2 missed our pass mark (0.2 eV and 25%, with differences under 50% off and 85% right in sign). RPBE met it. Trends between faces are barely tested. No measured case had a halogen, a precursor or a large ligand, or was on Mo or a silicide.", "A random 162 steps were searched again on PET-MAD alone, about three times as hard and from another seed. In rev-vdW-DF2 its top was over 0.1 eV lower (about 14% of a typical barrier) in 24, and that much higher in 11. Only 10 of the lower ones were converged saddles that lead to the products, and those were at most 0.5 eV lower.", "As a test of the program alone, VASP made r²SCAN+rVV10 single points on the same structures for 1099 steps of smaller fragments without spin. Its barriers differed from our DFT code's by a mean 0.004 eV (0.6% of their mean size), and by at most 0.03."], "outcome": "The top is a saddle that was converged on DFT's forces, with a negative curvature along its mode. DFT relaxations from its two sides gave the structures before and after it. Those could stop at 0.05 eV/Å, so either may be a shelf and no true minimum.", "top_above_the_reactants_eV": {"rev-vdW-DF2": 0.4, "r²SCAN+rVV10": 0.52, "optB88-vdW": 0.41, "RPBE": 0.24, "range": "0.28 eV, 71% of their mean size (0.12 eV without RPBE)"}, "reaction_energy_eV": {"rev-vdW-DF2": -0.12, "r²SCAN+rVV10": -0.15, "optB88-vdW": -0.04, "RPBE": -0.51, "range": "0.47 eV, 229% of their mean size (0.11 eV without RPBE)", "signs": "agree"}, "rates": {"about": "By transition-state theory, at kT/h over the highest in free energy of the top and the two sides, with no tunnelling, diffusion or count of equivalent paths. Where two fragments meet, a constant is per site, and is to be multiplied by both coverages. The adsorbate's atoms vibrate harmonically on a rigid slab, with imaginary modes and those under 50 cm⁻¹ raised to that, which understates the entropy of what is loosely bound.", "°C": [200, 300, 400], "forward": {"rev-vdW-DF2_zero_point_change_to_the_top_eV": 0.02, "rev-vdW-DF2_prefactor_over_the_top_at_300_°C_per_s": "2.1e+13", "log10_rate_constant_per_s": {"rev-vdW-DF2": [8.8, 9.7, 10.2], "r²SCAN+rVV10": [7.6, 8.6, 9.3], "optB88-vdW": [8.7, 9.6, 10.2], "RPBE": [10.5, 11.0, 11.4], "range": [2.9, 2.4, 2.1], "range_without_RPBE": [1.2, 1.1, 0.9]}}, "backward": {"rev-vdW-DF2_zero_point_change_to_the_top_eV": -0.01, "rev-vdW-DF2_prefactor_over_the_top_at_300_°C_per_s": "3.7e+12", "log10_rate_constant_per_s": {"rev-vdW-DF2": [7.2, 8.2, 8.8], "r²SCAN+rVV10": [5.6, 6.8, 7.7], "optB88-vdW": [8.0, 8.8, 9.4], "RPBE": [4.7, 6.1, 7.1], "range": [3.3, 2.7, 2.3], "range_without_RPBE": [2.4, 2.0, 1.7]}}}, "in_rev-vdW-DF2": {"apart": {"SiClN(C(CH3)(NCH3))(CH3)*": "N to 1 Si; C to 1 Si; Si to 1 Ni and 2 Si", "SiN(C(CH3)(NCH3))(CH3)*": "N to 1 Si; Si to 2 Ni and 4 Si", "Cl*": "Cl to 1 Si"}, "along_the_path": {"before": {"eV_against_the_top_on_the_structures_mesh": -0.32, "parting_Si16–Cl17_Å": 2.14, "bonded": "N to 1 Si; Si to 1 Ni and 2 Si"}, "top": {"eV_against_the_top_on_the_structures_mesh": 0.0, "parting_Si16–Cl17_Å": 2.45, "bonded": "N to 1 Si; Si to 1 Ni and 2 Si; Cl to 1 Si"}, "after": {"eV_against_the_top_on_the_structures_mesh": -0.25, "parting_Si16–Cl17_Å": 3.39, "bonded": "N to 1 Si; Si to 1 Ni and 2 Si; Cl to 1 Si"}}, "at_the_top": {"bonds_to_the_slab_Å": {"N5–Si(s)": [1.88], "Si16–Ni(s)": [2.24], "Si16–Si(s)": [2.31, 2.68], "Cl17–Si(s)": [2.46]}, "own_bonds_Å": {"C1–N5": 1.47, "N5–C6": 1.34, "C6–C7": 1.5, "C6–N11": 1.34, "N11–C12": 1.47, "N11–Si16": 1.84, "Si16–Cl17": 2.45}, "bader_charge_e": -0.55, "bader_charges_e": {"C1": 0.29, "N5": -1.38, "C6": 1.03, "C7": 0.02, "N11": -1.4, "C12": 0.31, "Si16": 0.95, "Cl17": -0.65}, "work_function_eV": {"clean": 5.01, "with_it": 3.6}, "d_band_centre_of_the_bonded_atoms_when_clean_eV": -1.77, "largest_move_of_a_slab_atom_Å": 0.43, "wavenumbers_cm-1": "89i 50i 52 79 100 112 126 153 184 192 218 239 251 290 306 358 391 418 435 530 559 655 834 958 1002 1022 1082 1091 1107 1136 1154 1349 1367 1378 1407 1410 1424 1436 1445 1452 1462 1509 2894 2937 2943 2954 2998 3004 3037 3050 3073", "structure_Å": "C1 0.00 0.00 2.57; H2 -0.87 -0.28 1.95; H3 0.73 -0.82 2.51; H4 -0.36 0.12 3.60; N5 0.56 1.26 2.05; C6 1.34 1.97 2.87; C7 1.92 1.32 4.09; H8 2.05 0.24 3.95; H9 2.90 1.75 4.33; H10 1.27 1.48 4.96; N11 1.59 3.26 2.60; C12 2.68 3.94 3.32; H13 3.63 3.40 3.20; H14 2.81 4.95 2.90; H15 2.44 4.05 4.39; Si16 0.73 4.21 1.28; Cl17 0.75 6.45 2.27; Si(s) 0.15 1.79 0.29; Si(s) 2.53 4.67 -0.10; Ni(s) -1.10 3.69 0.10; Si(s) 0.32 7.16 -0.04"}}, "run_times": ["a search for a fragment's poses with the learned potential PET-MAD (97 atoms): 648 s on 16 vCPUs (AMD EPYC).", "a search for a step's saddles with the learned potential PET-MAD (97 atoms): 1,330 s on 16 vCPUs (AMD EPYC).", "rev-vdW-DF2 search for a saddle and its ends in our DFT code, with the learned potential PET-MAD choosing the steps, 2 runs (97 atoms): 819 to 1,231 s each on 16 vCPUs (AMD EPYC, Intel Xeon).", "rev-vdW-DF2 relaxation of a slab in our DFT code (80 atoms): 40 s on 16 vCPUs (Intel Xeon).", "rev-vdW-DF2 single point on a slab in our DFT code, with a search for lower electronic states, 3 runs (80 to 97 atoms): 38 to 545 s each on 16 vCPUs (AMD EPYC, Intel Xeon).", "r²SCAN+rVV10 single point on a slab in our DFT code, with a search for lower electronic states, 2 runs (80 to 97 atoms): 148 to 477 s each on 16 vCPUs (AMD EPYC, Intel Xeon).", "optB88-vdW single point on a slab in our DFT code, with a search for lower electronic states, 2 runs (80 to 97 atoms): 35 to 55 s each on 16 vCPUs (AMD EPYC).", "RPBE single point on a slab in our DFT code, with a search for lower electronic states, 2 runs (80 to 97 atoms): 28 to 58 s each on 16 vCPUs (AMD EPYC).", "searches for saddles and their ends with a learned potential, and not DFT (97 atoms): 21 s on one shared H100.", "rev-vdW-DF2 force constants of an adsorbate by finite differences in our DFT code, 3 runs (97 atoms): 437 to 856 s each on 16 vCPUs (AMD EPYC, Intel Xeon)."]}